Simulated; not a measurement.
{"formula": "MoO(P2O7)", "space_group": "Pnma", "property": "spin–orbit splittings at the band edges", "method": {"name": "r²SCAN with spin–orbit coupling", "program": "dft", "known_error": "In our tests on 11 semiconductors with no atom heavier than tellurium, r²SCAN's split-off energies were typically 5% under the measured ones (in Carrier and Wei, arXiv:cond-mat/0403409), while its gaps are usually too narrow, and its spin splittings have had only one test against measurement (Sakano et al., arXiv:1205.3005)."}, "notes": ["The bands, and so the gap, were made self-consistent with spin–orbit coupling, with no atom moved.", "The crystal has an inversion, which with time reversal keeps every level twofold, so no band's spins are split.", "The remaining notes are on the crystal's structure and ground state.", "The gap in r²SCAN is typically 20 to 30% too narrow, by our tests."], "structure": {"cell": {"a": 10.708, "b": 5.213, "c": 9.882}, "sites": [["Mo", "4c", 0.1951, 0.25, 0.1257], ["P", "4c", 0.0025, 0.25, 0.8232], ["P", "4c", 0.1288, 0.25, 0.5447], ["O", "4c", 0.0241, 0.25, 0.4512], ["O", "4c", 0.075, 0.25, 0.9517], ["O", "4c", 0.0992, 0.25, 0.7033], ["O", "4c", 0.2863, 0.25, 0.2618], ["O", "8d", 0.0793, 0.512, 0.1949], ["O", "8d", 0.2192, 0.0159, 0.5309]], "relaxed_in": "r²SCAN", "starting_structure": "a calculated one from the Alexandria database"}, "values": {"r²SCAN_gap_without_the_coupling_eV": 1.3, "r²SCAN_gap_with_the_coupling_eV": 1.3, "valence_top_at": "Γ", "conduction_bottom_at": "Γ", "valence_spin_splitting_meV": 0, "valence_spin_splitting_coefficient_α_eV_Å": 0, "conduction_spin_splitting_meV": 0, "conduction_spin_splitting_coefficient_α_eV_Å": 0}, "ground_state": {"method": "r²SCAN", "program": "dft", "energy_above_hull_meV_per_atom": 22, "magnetic_order": "none"}, "notes_on_the_results": {"notes": ["Without the coupling, neither edge is a threefold level that lies clear of the other bands, so no split-off energy is given.", "The remaining notes are on the crystal's structure and ground state.", "The crystal's relaxation began in space group P2_12_12_1 with 44 atoms in the primitive cell, and ended within 0.03 Å of the higher symmetry of space group Pnma.", "The crystal lies 22 meV per atom above another structure of this formula, one from the Materials Project in space group P2_12_12."]}, "run_times": {"this_property": ["r²SCAN+SOC single point with band energies (44 atoms, 24 k-points, with a search for the band edges over many further k-points): 46 s on 16 vCPUs (Intel Xeon)."]}}